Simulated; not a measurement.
{"formula": "Sr2MnAu3Sb4", "space_group": "P-4m2", "property": "relaxed structure and formation energy", "method": {"name": "r²SCAN+rVV10", "program": "dft"}, "notes": ["A learned potential took the relaxation's first steps, and DFT finished it. No distortion of lower symmetry was looked for, except any that an order of spins or orbitals brings, so the crystal may be unstable against one.", "The values with spin–orbit coupling rest on a further run, with no atom moved and the spins started along c. All the others leave it out.", "The hull is built from a list of measured and predicted phases of these elements, in the same method. Most of those were relaxed by a learned potential and then loosely by DFT, which in a few left the potential's cell as it was.", "In our tests the cohesive energies of 22 transition metals missed by 0.4 eV per atom on average, and a compound carries its elements' errors in proportion.", "The states at the Fermi level are averaged over about 0.1 eV.", "A label such as Au1 counts that element's sites, in the structure's order.", "Our list of phases has no other structure of this formula, so none was compared.", "r²SCAN+rVV10 can give a metal moments that are too large, or that the real one lacks, and can choose the wrong order."], "values": {"formation_energy_eV_per_atom": -0.58, "energy_above_hull_meV_per_atom": 91, "cohesive_energy_eV_per_atom": 3.58, "band_gap_eV": 0.0, "states_at_fermi_level_per_eV_per_atom": 0.15, "unenhanced_sommerfeld_coefficient_mJ_per_K2_per_mol_of_atoms": 0.35, "density_g_per_cm3": 8.56, "volume_Å3_per_atom": 25.37, "magnetic_order": "antiferromagnetic", "kind_of_order_is_decided_in_this_method": true, "net_moment_μB_per_formula_unit": 0.0, "formation_energy_with_spin_orbit_eV_per_atom": -0.582, "band_gap_with_spin_orbit_eV": 0.0, "states_at_fermi_level_with_spin_orbit_per_eV_per_atom": 0.15, "dimensions_of_bonding": 3, "is_polar": false, "nearest_neighbours_Å": {"Au–Sb": 2.65, "Mn–Sb": 2.79, "Sr–Au": 3.55}, "neighbours": {"Sr": "6 Au (4 at 3.55 and 2 at 3.73 Å), 8 Sb (4 at 3.60 and 4 at 3.70 Å) and 2 Mn at 3.73 Å [1 more Sb at 4.40 Å]", "Mn": "4 Sb at 2.79 Å, 4 Au at 3.32 Å and 4 Sr at 3.73 Å", "Au1": "4 Sb at 2.79 Å, 4 Mn at 3.32 Å and 4 Sr at 3.73 Å", "Au2": "5 Sb (1 at 2.65 and 4 at 2.84 Å) and 4 Sr at 3.55 Å", "Sb1 and Sb2": "4 Au at 2.84 Å, 4 Sb at 3.32 Å and 4 Sr at 3.70 Å [distorted cuboctahedron]", "Sb3": "3 Au (1 at 2.65 and 2 at 2.79 Å), 2 Mn at 2.79 Å and 4 Sr at 3.60 Å"}, "lowest_mixture_of_other_formulas": [{"formula": "SrAuSb", "space_group": "P6_3/mmc", "share_of_atoms": 0.6, "formation_energy_eV_per_atom": -1.002}, {"formula": "Mn2Au3", "space_group": "I4/mmm", "share_of_atoms": 0.167, "formation_energy_eV_per_atom": -0.321, "structure_is_from": "Alexandria"}, {"formula": "Sb", "share_of_atoms": 0.167}, {"formula": "MnSb", "space_group": "P6_3/mmc", "share_of_atoms": 0.067, "formation_energy_eV_per_atom": -0.24, "structure_is_from": "the Materials Project"}], "energy_above_that_mixture_meV_per_atom": 91}, "structure": {"cell": {"a": 4.696, "c": 11.506}, "sites": [["Sr", "2g", 0, 0.5, 0.252], ["Mn", "1a", 0, 0, 0], ["Au", "1b", 0.5, 0.5, 0], ["Au", "2g", 0, 0.5, 0.6389], ["Sb", "1c", 0.5, 0.5, 0.5], ["Sb", "1d", 0, 0, 0.5], ["Sb", "2g", 0, 0.5, 0.8693]], "relaxed_in": "r²SCAN+rVV10", "before_relaxation": {"source": "a calculated one from the Alexandria database", "space_group": "P-4m2", "cell": {"a": 4.734, "c": 11.704}, "sites": [["Sr", "2g", 0, 0.5, 0.2492], ["Mn", "1a", 0, 0, 0], ["Au", "1b", 0.5, 0.5, 0], ["Au", "2g", 0, 0.5, 0.6418], ["Sb", "1c", 0.5, 0.5, 0.5], ["Sb", "1d", 0, 0, 0.5], ["Sb", "2g", 0, 0.5, 0.8716]]}}, "notes_on_the_results": {"notes": ["The formation energy is relative to fcc Sr (ferromagnetic in r²SCAN+rVV10, unlike the real metal; the moments lower that metal by about 8 meV per Sr atom), antiferromagnetic δ-Mn (lower in r²SCAN+rVV10 than its usual form), fcc Au and rhombohedral Sb.", "Its electrons could fill whole bands, but these overlap the next by at least 1.09 eV."], "on_the_method": {"known_error": "On compounds with a large volume per atom in our tests, it missed measured formation enthalpies by 0.06 eV per atom and volumes by 1.7% on average. Its competing phases and elements may have used any of our builds. Put on one zero, their energies agreed within 0.13 meV per atom in nine of ten, but about one magnetic run in fifty ended in another state."}}, "run_times": {"relaxation_and_ground_state": ["The learned potential PET-OMat, first guess at the structure, which DFT may not use (10 atoms): 13 s on 4 vCPUs (Intel Xeon).", "r²SCAN+rVV10 single point, 2 runs (10 atoms, spin-polarised): 10 s (32 k-points) and 18 s (128 k-points, light settings) on 4 vCPUs (AMD EPYC).", "r²SCAN+rVV10 single point, 7 runs (spin-polarised): from 9 s (20 atoms, 64 k-points, light settings) to 54 s (20 atoms, 243 k-points) on 16 vCPUs, summing to 2.8 min.", "r²SCAN+rVV10 relaxation, 2 runs (spin-polarised): 24 s (10 atoms, 144 k-points, 6 steps) and 28 s (20 atoms, 72 k-points, 5 steps) on 16 vCPUs.", "r²SCAN+rVV10 single point with band energies (20 atoms, 243 k-points, bands at 58 k-points, spin-polarised): 1.9 min on 16 vCPUs (Intel Xeon).", "r²SCAN+rVV10 single point with density of states (20 atoms, 75 k-points, 600-point k-mesh for the density of states, spin-polarised): 95 s on 16 vCPUs (AMD EPYC).", "r²SCAN+rVV10+SOC single point with density of states (20 atoms, 75 k-points, 600-point k-mesh for the density of states): 3.6 min on 16 vCPUs (Intel Xeon).", "Together these used 2.9 vCPU-hours."]}}